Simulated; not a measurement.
{"formula": "Mn4FeGe3", "space_group": "P-31m", "property": "magnetic ground state among collinear orders", "method": {"name": "r²SCAN", "program": "dft", "known_error": "On metals of V to Ni other than oxides and halides in our tests, it told rightly whether a magnet has a net moment or is an antiferromagnet in 82 of 96, made strong magnets' net moments 14% too large on average, and gave moments to 13 of 22 that have no magnetic order. Its competing phases and elements may have used one too. Put on one zero, their energies agreed within 0.13 meV per atom in nine of ten, but about one magnetic run in fifty ended in another state."}, "notes": ["The moments are spins alone, and a site's is that within a sphere whose radius is about 0.4 of its atom's shortest bond.", "A label such as Mn1 counts that element's sites, in the structure's order.", "Moments that are too large can reverse the polarisation's sign, as they do in iron.", "In our tests r²SCAN made most magnetic metals' net moments too large, a few by over half. A weak moment can be several times too large, and even a large one may not be real.", "r²SCAN's large moments on Mn made several metals' volumes over 5% too large in our tests."], "caution": "Some of these results are doubtful; see the notes after them.", "values": {"magnetic_order": "ferromagnetic", "kind_of_order_is_decided_in_this_method": true, "net_moment_μB_per_formula_unit": 15.0, "magnetisation_T": 1.58, "site_moments_μB": {"Mn1": 2.98, "Mn2": 3.45, "Fe": 2.2, "Ge": -0.16}, "spin_polarisation_at_fermi_level_percent": -15, "list_of_orders": [{"order": "parallel spins", "energy_meV_per_magnetic_atom": 0}, {"order": "spins opposed in half of the Fe–Mn1 pairs at 2.47 Å, 1/3 of the Mn2–Mn2 pairs at 3.02 Å and none of the Mn1–Mn2 pairs at 3.05 Å", "energy_meV_per_magnetic_atom": 99}, {"order": "spins opposed in half of the Fe–Mn1 pairs at 2.47 Å, 1/3 of the Mn2–Mn2 pairs at 3.02 Å and half of the Mn1–Mn2 pairs at 3.05 Å", "energy_meV_per_magnetic_atom": 100}, {"order": "Fe opposed to Mn (spins opposed in all of the Fe–Mn1 pairs at 2.47 Å, none of the Mn2–Mn2 pairs at 3.02 Å and none of the Mn1–Mn2 pairs at 3.05 Å)", "energy_meV_per_magnetic_atom": 147}]}, "measured": ["Measured on Mn0.8Fe0.2Ge0.6 (alloy, P63/mcm): saturation moment per atom 1.312 μB (Sucksmith balance).", "Measured on Mn0.8Fe0.2Ge0.6 (alloy, P63/mcm): saturation moment per atom 1.469 μB (saturation moment per metal atom)."], "structure": {"cell": {"a": 7.196, "c": 4.946}, "sites": [["Mn", "2c", "1/3", "2/3", 0], ["Mn", "6k", 0.2422, 0, 0.2501], ["Fe", "2d", "1/3", "2/3", 0.5], ["Ge", "6k", 0.3939, 0, 0.7448]], "relaxed_in": "r²SCAN", "starting_structure": "a calculated one from the Materials Project"}, "ground_state": {"method": "r²SCAN", "program": "dft", "energy_above_hull_meV_per_atom": 0}, "notes_on_the_results": {"notes": ["By their coarse meshes of k-points, the list's energies can be several meV off.", "The polarisation is averaged over about 0.1 eV, and is negative since it favours the minority spin.", "This is the lowest state found from 17 collinear starts. The list's distances and energies, per Mn or Fe atom, are from rougher runs with fewer k-points, on the structure relaxed from parallel spins. With the two compared states relaxed and with the full k-points, the best other state lies 90 meV per Mn or Fe atom higher. The list leaves out further states, from +117 up."]}}